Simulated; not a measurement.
{"formula": "La2S3", "space_group": "Pnma", "property": "point defect", "of": {"defect": "Ni on La's site", "site": ["La", "4c", 0.145, 0.25, 0.2045]}, "method": {"name": "r²SCAN+rVV10 supercell at one k-point, searched from several starting structures in PBEsol, corrected for its size, and set against HSE06's band edges", "program": "VASP 6.6.1, with our DFT code for the band edges and the permittivity, and pydefect 0.10.1 for the correction", "known_error": "Twenty-nine levels of Ti to Cu, nearly all in tetrahedral semiconductors, were 0.2 eV from measured ones on average, but both in gaps of over 3.5 eV were 0.8 too high; formation energies were 0.5 eV off for Schottky and Frenkel pairs, nearly all in halides, and a like calculation of neutral oxygen vacancies was 0.8 eV off."}, "notes": ["Charges from +3 to −3 were calculated, in a supercell of 80 atoms whose images lie 11.2 Å apart. There, at one mean-value k-point, away from Γ, VASP relaxed 43 defect structures with PBEsol, and then, with r²SCAN+rVV10, the best at each charge that the defect held. A relaxation stops, often at its first step in the second functional, once it is predicted to gain under 4 meV more in the first or 8 meV in the second, and that gain is counted. One that runs out of steps may have up to 50 meV left. The size correction (after Kumagai and Oba) uses a static permittivity of 18 to 20 by axis. Of two sites it is on the one that is lowest at a charge of −1, by 0.47 eV in PBEsol. Its other charges were started only there, and on another site its levels may differ.", "The remaining notes are on the crystal's structure and ground state.", "The gap in r²SCAN+rVV10 is typically 20 to 30% too narrow, by our tests."], "caution": "Some of these results are doubtful; see the notes after them.", "values": {"stable_charges": null, "transition_levels": null, "formation_energy_with_fermi_level_at_valence_band_top_eV": null, "formation_energy_with_fermi_level_in_mid_gap_eV": null}, "structure": {"cell": {"a": 7.587, "b": 4.15, "c": 15.844}, "sites": [["La", "4c", 0.145, 0.25, 0.2045], ["La", "4c", 0.2645, 0.25, 0.9558], ["S", "4c", 0.0103, 0.25, 0.3903], ["S", "4c", 0.1462, 0.25, 0.7802], ["S", "4c", 0.3714, 0.25, 0.567]], "relaxed_in": "r²SCAN+rVV10", "starting_structure": "a measured one from the Crystallography Open Database"}, "ground_state": {"method": "r²SCAN+rVV10", "program": "our DFT code", "energy_above_hull_meV_per_atom": 0, "magnetic_order": "none"}, "notes_on_the_results": {"notes": ["The band edges are HSE06's, by our DFT code, 1.7 eV apart. Aligned by the mean electrostatic potential, HSE06's valence-band top lies 0.32 eV below r²SCAN+rVV10's, and its conduction-band bottom 0.12 eV above r²SCAN+rVV10's, whose gap is 1.29 eV with the supercell's settings. Unless it is said below, a deep level stays put while those edges move, so its depth changes by that edge's shift.", "The defect's levels aren't settled, since at a charge of −2 and −3 a run didn't finish or didn't settle.", "The study goes on without counting those runs of the defect, so none of the numbers below is settled. As the Fermi level rises through the gap, the defect's charge goes from +2 to 0, then −1. (+2/0) lies 0.50 eV above the valence-band top and 1.22 eV below the conduction-band bottom. It takes more than one electron at once (negative U), and there the charge +1 lies 0.12 eV higher. (0/−1) lies 0.67 eV above the valence-band top and 1.06 eV below the conduction-band bottom.", "At a charge of −1, with two unpaired electrons and 81% of the atoms' spin on one Ni, it has 5 S at 2.26 to 2.64 Å, where La had 8 S at 2.87 to 3.15 Å (of which 3 S are now 3.94 to 4.18 Å away), and lies 1.0 Å off the site. At a charge of 0, with three unpaired electrons and 54% of the atoms' spin on one Ni, it has 4 S at 2.22 to 2.31 Å, where La had 8 S at 2.87 to 3.15 Å (of which 5 S are now 4.23 to 5.62 Å away), and lies 2.8 Å off the site. At a charge of +2, with three unpaired electrons and 58% of the atoms' spin on one Ni, it has 4 S at 2.17 to 2.25 Å, where La had 8 S at 2.87 to 3.15 Å (of which 5 S are now 4.16 to 5.61 Å away), and lies 2.9 Å off the site, and two S have formed a bond of 2.11 Å.", "Formation energy, not settled: 2.21 eV with the Fermi level in mid-gap (1.40 eV at the valence-band top and 1.35 eV at the conduction-band bottom), under the conditions of growth that favour the defect most, with chemical potentials, counted from the elements at 0 K, of −0.63 eV for Ni and −5.72 eV for La, in equilibrium with solid LaS₂ from the Materials Project and solid Ni₃S₄ from the Materials Project.", "At a charge of 0 the defect can capture an electron from the conduction-band bottom, which frees 1.06 eV. Its luminescence isn't settled, since its levels aren't, so these numbers are only for information. The atoms then rearrange, by 17.8 amu^½ Å in mass-weighted distance, and give 0.46 eV to phonons, so the emission peaks at 0.60 eV. Of that relaxation, 0.12 eV is the correction for the cell's size, mostly for the ions' polarisation beyond it. The motion and its forces are only those within the cell. An atom moves by 1.5 Å or more, so that distance is too long if a like site lies nearer. By the forces that set off that motion, the phonons' mean energy is 38 meV, and so the Huang–Rhys factor is 12. That makes the band 0.31 eV wide at half its height in the cold, and 0.39 eV at 300 K. The two states' parabolas cross 0.20 eV up, which is the classical barrier to capture without light. Any error in HSE06's gap passes into these energies.", "At a charge of +2, −2 and −3 at least one starting structure didn't settle, or rearranged the whole cell, and is left out. Where Ni has a partly filled d or f shell, its levels are less sure, since r²SCAN misplaces such a shell. Much of the conduction-band bottom lies on La, whose 4f levels r²SCAN+rVV10 misplaces, so the defect's levels are less sure than usual.", "At a charge of 0 and +2 it has moved so far that it is really an interstitial beside a vacancy. Only the nearest neighbours are listed, so longer bonds may be left out.", "The remaining notes are on the crystal's structure and ground state.", "Learned potentials relaxed some other structures of this formula and put them higher, and DFT didn't calculate them, so one may still be lower."]}, "run_times": {"this_property": ["Our DFT code, r²SCAN single point, 2 runs (20 atoms): 29 s (24 k-points) and 52 s (80 k-points) on 4 vCPUs (AMD EPYC).", "Our DFT code, r²SCAN single point with band energies (20 atoms, 24 k-points, bands at 44 k-points): 15 s on 16 vCPUs (AMD EPYC).", "Our DFT code, r²SCAN single point with band energies (20 atoms, 24 k-points, bands at 4 k-points): 21 s on 4 vCPUs (AMD EPYC).", "Our DFT code, HSE06 single point with band energies (20 atoms, 30 k-points, bands at 1 k-point): 2.1 min on 32 vCPUs (AMD EPYC).", "Our DFT code, r²SCAN single point with band energies (20 atoms, 40 k-points, bands at 4 k-points): 22 s on 4 vCPUs (AMD EPYC).", "Our DFT code, r²SCAN DFPT Γ-point phonons, permittivity and Born charges with their ground state (20 atoms, 40 k-points, further k-points of its own for the field's response): 1.7 min on 16 vCPUs (AMD EPYC).", "pydefect, finite-size charge corrections, 38 runs: 1 to 3 s each on 4 vCPUs, summing to 84 s.", "Its runs, timed or not, include those on the perfect crystal, and any on an element, but not those behind its hull of competing phases."]}}